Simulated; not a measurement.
{"title": "A matched pair for the selective deposition of Ru: Ru(EtCp)₂, with no inhibitor, on Ru(0001) and on Al₂O₃", "precursor": "Ru(EtCp)₂ [bis(ethylcyclopentadienyl)ruthenium]", "co-reactant": "H₂ [hydrogen]", "series": ["Selective deposition: each precursor, with no inhibitor, on two surfaces. The first is bare Ru(0001), and the second is amorphous Al₂O₃ with 7.2 OH per nm²", "Selective deposition: Ru(EtCp)₂ [bis(ethylcyclopentadienyl)ruthenium], with no inhibitor, on two surfaces. The first is bare Ru(0001), and the second is each member in turn"], "method": "Plane-wave PAW DFT, on periodic slabs. Learned potentials quenched any glass and proposed the poses and paths, and r²SCAN+rVV10 refined the lowest, so it gives the structures, bond lengths and charges. The other functionals' energies are single points on those structures, with hybrids only where the slab has a gap. A lower pose or path may exist, and only a few sorts of first reaction were searched.", "known_errors": "Such calculations failed our test of whether they predict a measured selectivity. A kinetic rule, which we fixed beforehand, turned their energies into a call of growth on one surface, on the other, or with no selectivity. It was right for 22 of 50 published cases (44%), where always saying “no selectivity” is right for 25. Of the 25 selective cases it got 6 and had 3 backwards, and it called 9 of the other 25 selective. Where all the functionals agreed it was right for 19 of 38. On 24 further cases it got 11, as does that same guess. This tests the slabs, the energies and that rule together, and says nothing of any one energy's accuracy. The simpler comparisons of rates that are given here weren't tested themselves, and neither they nor the methods' agreement should be read as a forecast of whether or where a film grows. Each surface is one small, ideal patch, which is taken to stay as it is. A rate is that of the most reactive site that was found, however scarce, so a face with few such sites can seem as reactive as one with many. Steps, grain boundaries, dirt, later reactions, the precursor's decomposition in the gas and the growth of nuclei are left out, so a ratio of first steps' rates isn't a film's selectivity. This method's transition states missed our check against measurements: r²SCAN+rVV10 put 18 of 19, mostly of small molecules on silicon and metals, lower against the gas than experiments do, and was off by 0.38 eV on average (76% of their mean size, or 3.7 decades in a rate at 250 °C), and rev-vdW-DF2 by 0.30 eV (59%). A second check judged r²SCAN+rVV10's mean errors by pass marks that we fixed beforehand. Its measurements are mostly of small molecules, and its desorptions mostly of weakly bound ones, near 200 K. The 55 free-energy barriers to desorption from metals were 22% off, mostly too high, which passes, but is no better than guessing one value for all (rev-vdW-DF2 was 30% off, mostly too low, and misses). Without Au and Ag r²SCAN+rVV10's error is 32%, which would miss. The 31 on bare oxides and graphite were 18% off, which passes (rev-vdW-DF2 was 29% off, and misses). The 20 prefactors of desorption were 1.5 decades off, mostly too high, which only just passes, but is no better than guessing one value for all. The 16 free-energy barriers to a first reaction on metals were 26% off, mostly too low, which misses (rev-vdW-DF2 was 26% off, mostly too low, and misses). The 14 free-energy barriers to a layer's decomposition on metals were 51% off, mostly too high, which misses, and is no better than guessing one value for all (rev-vdW-DF2 was 50% off, and misses). The worst was four times too high, in a perfect layer that left its fragments no free site, and 3 more layers gave no value. The 10 chances that a precursor reacts at a collision were 4.2 decades off, too high in 8, which misses, and is no better than guessing one value for all (rev-vdW-DF2 was 4.0 decades off, too high in 8, and misses). About half of those references are our estimates from the dose that saturates a face, whereas the calculation is for its best site. The 12 chances that H₂ or CH₄ reacts at a collision with a metal were 1.6 decades off, too high in 12, which passes (rev-vdW-DF2 was 1.0 decades off, too high in 10, and passes). The 43 full layers' densities were 27% off, which misses. On metals the outcome was right for 42 of 43 molecules that react on heating, and 18 of 27 that leave whole, which misses. Another 5 of its slowest cases hadn't ended. No rate was checked for a precursor of Mo, Ru or Hf, on a native oxide, or for any precursor on a layer. The Al₂O₃ slab isn't in its lowest form. The values here count from the slab as it was prepared, unless they say otherwise.", "definitions": "Energies are electronic ones, in eV, with no zero-point term. A binding energy, a top and a reaction energy count from the surface and the molecule apart, and are negative where they lie lower. A reaction's top is its highest saddle, or what stands in for one, and its products may lie higher still. Its barrier is that top above the whole molecule's bound state, as it's given. No barrier was searched between that state and the gas or a path's start, so the desorption barrier is taken as the binding's size. A reaction's values are those of the site where its path was followed, and its product may lie lower at another. A table of the fastest reaction's rates takes each method's own fastest at each temperature. A star marks what is bound to the surface, and ·H a molecule or ligand that has taken up a hydrogen.", "rates": {"about": "Rates are by transition-state theory, from each named method's energies on r²SCAN+rVV10's structures, with a value for each temperature. The spread is the range of the methods' logarithms. rev-vdW-DF2 and optB88-vdW are close kin, so their agreement shows little. Gases are ideal, with their translation, rigid rotation, symmetry number and spin. Calculated vibrations are r²SCAN+rVV10's harmonic ones, of the whole molecule and of the surface's light atoms that it engages. A small imaginary one counts as real, and any under 50 cm⁻¹ is raised to that. Estimated vibrations come from a rule of ours, which turns a gas's rigid motions into soft vibrations and is fitted to calculated ones, so their prefactors are only typical ones. On 919 calculated states, most of them outside that fit, it misses the free energy's thermal part by 12% on average (about 13-fold in a rate at 280 °C), and by far more with bulky ligands, so it's shifted to match a like calculated state where there is one. Where H₂ meets a precursor's fragment, the estimate for a top or an added product is instead the median of the like calculated ones, which misses those by 7% on average. Every site is taken to cover 0.2 nm², to match the calculated one, to ignore its neighbours and to trap each molecule that strikes it while it's empty. Desorption follows from that by detailed balance. “At once” marks a constant over kT/h, about 10¹³ s⁻¹, where this theory fails and no spread is given. A reaction's rate is how fast an unreacted site is converted for good, if that were its only reaction. A product can fall back until its by-product leaves, or until a further step uses it up, which is assumed to take a second. Only the time that a site spends unreacted is counted, so a rate can exceed that step's. An H atom that splits off an arriving molecule on a metal is assumed not to return. The rate includes the wait for a molecule, so it can't exceed the collisions, and methods that all reach that limit may still differ on the barrier. Tunnelling, other conformers and a weakly bound molecule's free gliding are left out, so the spread isn't the whole error. These are single steps on an ideal face, and not rates of growth.", "celsius": [150, 250, 350], "pressures_Pa": {"precursor": 10, "co-reactant": 100}}, "surfaces": {"Ru(0001)": {"is": "bare Ru(0001)", "work_function_eV": {"r²SCAN+rVV10": 5.15}}, "Al₂O₃": {"is": "amorphous Al₂O₃ with 7.2 OH per nm²", "note": "This is one patch of 1.1 nm² of one glass, whose sites differ from each other and from other patches'.", "slab's_band_edges_from_the_vacuum_eV": {"r²SCAN+rVV10": {"highest_filled": -6.72, "lowest_empty": -2.14}, "HSE06-D3(BJ)": {"highest_filled": -7.6, "lowest_empty": -1.92}}}}, "precursor_on_the_clean_surfaces": {"Ru(0001)": {"cell": "1.01 nm², 64 atoms before the gas, 3×3 k-points and 510 eV", "doubts": ["Some of these results are doubtful; see the notes after them."], "whole_molecule": {"held_by": "3 bonds between its Ru and the face's Ru and 5 bonds between its C and the face's Ru", "shortest_distances_Å": {"its Ru to the face's Ru": 2.56, "its C to the face's Ru": 2.14}, "its_most_stretched_bond": "Ru–C, by 114%", "bader_charge_of_the_bound_molecule_e": -0.38, "binding_energy_eV": {"r²SCAN+rVV10": -3.15, "rev-vdW-DF2": -2.7, "optB88-vdW": -2.62, "spread": "0.53 eV (17%)"}, "vibrations": "calculated", "desorption": {"log10_prefactor_per_second_at_250_C": 18.1, "log10_rate_constant_per_second": {"r²SCAN+rVV10": [-20.3, -13.0, -8.0], "rev-vdW-DF2": [-15.0, -8.6, -4.3], "optB88-vdW": [-14.0, -7.9, -3.7], "spread": [6.3, 5.1, 4.3]}}}, "fastest_reaction_by_r²SCAN+rVV10_at_250_C": {"equation": "Ru(EtCp)₂ → C₁₄H₁₇Ru* + H*, by C–H scission", "doubts": ["Its top is the highest structure on the lowest way through all that DFT's search calculated, and may be no true saddle.", "Some of these results are doubtful; see the notes after them."], "sort": "scission of one of its C–H bonds", "lengths_at_its_top_Å": {"C–H, parting": 1.44}, "bader_charge_of_the_gas's_atoms_at_its_end_e": -0.59, "barrier_eV": {"r²SCAN+rVV10": 0.21, "rev-vdW-DF2": 0.18, "optB88-vdW": 0.22, "spread": "0.04 eV (19%)"}, "reaction_energy_eV": {"r²SCAN+rVV10": -3.94, "rev-vdW-DF2": -3.44, "optB88-vdW": -3.31, "spread": "0.63 eV (16%)"}, "vibrations": "calculated", "log10_prefactor_per_second_at_250_C": 13.0, "notes_on_the_results": {"doubts": ["An approximate top stands in for its transition state, so its rate is rough.", "On its path the molecule comes near its periodic image, so the values include that contact."]}}, "log10_rate_of_the_fastest_reaction_per_site_per_second": {"r²SCAN+rVV10": [4.2, 4.1, 4.1], "rev-vdW-DF2": [4.2, 4.1, 4.1], "optB88-vdW": [4.2, 4.1, 4.1], "spread": [0.0, 0.0, 0.0]}, "other_reactions": [{"equation": "Ru(EtCp)₂ → Ru(EtCp)* + EtCp*", "no_result": "DFT followed it, but its top, its product or its rate was unsound, so its values are left out. As calculated it wasn't clearly faster than those that are given, though it might be."}], "notes_on_the_results": {"doubts": ["The bound molecule comes within 2.3 Å of its periodic image, so its energy includes that contact.", "The bound molecule has a bond far longer than in the gas (Ru–C, by 114%), so it's only loosely called whole. Its binding, and the barriers that count from it, are those of a molecule that has already opened or partly come apart."]}}, "Al₂O₃": {"cell": "1.11 nm², 111 atoms before the gas, 1×1 k-points and 540 eV", "doubts": ["Some of these results are doubtful; see the notes after them."], "whole_molecule": {"held_by": "no bond or hydrogen bond, going by distances", "shortest_distances_Å": {"its Ru to the face's H": 2.82}, "bader_charge_of_the_bound_molecule_e": 0.03, "binding_energy_eV": {"r²SCAN+rVV10": -1.15, "rev-vdW-DF2": -0.99, "optB88-vdW": -1.34, "HSE06-D3(BJ)": -1.28, "ωB97M-V": -1.24, "spread": "0.35 eV (30%)"}, "vibrations": "calculated", "desorption": {"log10_prefactor_per_second_at_250_C": 17.8, "log10_rate_constant_per_second": {"r²SCAN+rVV10": [5.5, 7.8, 9.4], "rev-vdW-DF2": [7.3, 9.4, 10.7], "optB88-vdW": [3.2, 6.0, 7.9], "HSE06-D3(BJ)": [3.9, 6.6, 8.4], "ωB97M-V": [4.3, 6.9, 8.7], "spread": [4.1, 3.4, 2.8]}}}, "fastest_reaction_by_r²SCAN+rVV10_at_250_C": {"equation": "O–H* + Ru(EtCp)₂ → O–Ru(EtCp)* + EtCpH", "sort": "exchange of its EtCp with the face's O–H", "lengths_at_its_top_Å": {"O–H, parting": 1.93, "H–C, forming": 1.12, "Ru–O, forming": 3.01}, "barrier_eV": {"r²SCAN+rVV10": 2.02, "rev-vdW-DF2": 1.93, "optB88-vdW": 1.88, "HSE06-D3(BJ)": 2.23, "ωB97M-V": 2.27, "spread": "0.39 eV (19%)"}, "reaction_energy_with_the_by_product_in_the_gas_eV": {"r²SCAN+rVV10": 1.49, "rev-vdW-DF2": 1.57, "optB88-vdW": 1.25, "HSE06-D3(BJ)": 1.44, "ωB97M-V": 1.45, "spread": "0.32 eV (21%)"}, "desorption_barrier_of_the_by_product_eV": {"r²SCAN+rVV10": 1.17, "rev-vdW-DF2": 1.15, "optB88-vdW": 1.24, "HSE06-D3(BJ)": 0.94, "ωB97M-V": 0.93, "spread": "0.31 eV (26%)"}, "vibrations": "calculated", "log10_prefactor_per_second_at_250_C": 11.4}, "log10_rate_of_the_fastest_reaction_per_site_per_second": {"r²SCAN+rVV10": [-13.5, -11.3, -9.8], "rev-vdW-DF2": [-14.3, -11.9, -10.4], "optB88-vdW": [-11.0, -8.1, -7.1], "HSE06-D3(BJ)": [-14.8, -12.1, -10.5], "ωB97M-V": [-15.5, -12.8, -11.1], "spread": [4.5, 4.7, 4.0]}, "notes_on_the_results": {"doubts": ["One of the face's protons moved to, or well towards, another atom under the bound molecule. The binding includes that, and no barrier to it was searched for."]}}}, "co_reactant_on_the_clean_surface": {"Ru(0001)": {"cell": "1.01 nm², 64 atoms before the gas, 3×3 k-points and 510 eV", "doubts": ["Some of these results are doubtful; see the notes after them."], "whole_molecule": {"held_by": "2 bonds between its H and the face's Ru", "shortest_distances_Å": {"its H to the face's Ru": 1.7}, "its_most_stretched_bond": "H–H, by 28%", "bader_charge_of_the_bound_molecule_e": -0.07, "binding_energy_eV": {"r²SCAN+rVV10": -0.68, "rev-vdW-DF2": -0.51, "optB88-vdW": -0.43, "spread": "0.25 eV (37%)"}, "vibrations": "calculated", "desorption": {"log10_prefactor_per_second_at_250_C": 14.7, "log10_rate_constant_per_second": {"r²SCAN+rVV10": [7.1, 8.5, 9.5], "rev-vdW-DF2": [9.1, 10.2, 10.9], "optB88-vdW": [10.1, 11.0, 11.6], "spread": [3.0, 2.5, 2.1]}}}, "fastest_reaction_by_r²SCAN+rVV10_at_250_C": {"equation": "H₂ → H* + H*", "doubts": ["Some of these results are doubtful; see the notes after them."], "sort": "scission of its H–H bond", "lengths_at_its_top_Å": {"H–H, parting": 1.17}, "bader_charge_of_the_gas's_atoms_at_its_end_e": -0.56, "barrier_eV": {"r²SCAN+rVV10": 0.02, "rev-vdW-DF2": 0.03, "optB88-vdW": 0.04, "spread": "0.02 eV"}, "top_eV": {"r²SCAN+rVV10": -0.66, "rev-vdW-DF2": -0.48, "optB88-vdW": -0.38, "spread": "0.28 eV (42%)"}, "reaction_energy_eV": {"r²SCAN+rVV10": -1.38, "rev-vdW-DF2": -1.17, "optB88-vdW": -1.04, "spread": "0.34 eV (25%)"}, "vibrations": "calculated", "notes_on_the_results": {"doubts": ["By r²SCAN+rVV10 at 250 °C its H could return within a second, so its rate holds only if that H is carried off."]}}, "log10_rate_of_the_fastest_reaction_per_site_per_second": {"r²SCAN+rVV10": [6.3, 6.2, 6.2], "rev-vdW-DF2": [6.3, 6.2, 6.2], "optB88-vdW": [6.3, 6.2, 6.2], "spread": [0.0, 0.0, 0.0]}, "notes_on_the_results": {"doubts": ["The bound molecule has a bond far longer than in the gas (H–H, by 28%), so it's only loosely called whole."]}}}, "co_reactant_on_what_the_precursor_leaves_at_250_C": {"Al₂O₃": {"the_fragment": "It's the product of O–H* + Ru(EtCp)₂ → O–Ru(EtCp)* + EtCpH. The fragment is taken as given. By r²SCAN+rVV10 at 250 °C and 10 Pa it forms at 10^-11.3 s⁻¹ for each site. An atom that is called the face's may be the fragment's.", "cell": "1.11 nm², 127 atoms before the gas, 1×1 k-points and 540 eV", "doubts": ["Some of these results are doubtful; see the notes after them."], "whole_molecule": {"held_by": "2 bonds between its H and the face's Ru", "shortest_distances_Å": {"its H to the face's Ru": 1.68}, "its_most_stretched_bond": "H–H, by 20%", "bader_charge_of_the_bound_molecule_e": -0.05, "binding_energy_eV": {"r²SCAN+rVV10": -0.22, "rev-vdW-DF2": -0.15, "optB88-vdW": -0.11, "HSE06-D3(BJ)": -0.19, "ωB97M-V": -0.21, "spread": "0.11 eV (50%)"}, "vibrations": "calculated", "desorption": {"log10_rate_constant_per_second": {"r²SCAN+rVV10": ["at once", "at once", "at once"], "rev-vdW-DF2": ["at once", "at once", "at once"], "optB88-vdW": ["at once", "at once", "at once"], "HSE06-D3(BJ)": ["at once", "at once", "at once"], "ωB97M-V": ["at once", "at once", "at once"]}}}, "fastest_reaction_by_r²SCAN+rVV10_at_250_C": {"equation": "Ru(EtCp)* + H₂ → RuH(EtCp)* + H*, with that H on an atom that held the fragment", "doubts": ["Some of these results are doubtful; see the notes after them."], "sort": "scission of its H–H bond across the fragment's bond to the face", "lengths_at_its_top_Å": {"H–H, parting": 1.99, "H–O, forming": 1.37, "Ru–H, forming": 1.62}, "bader_charge_of_the_gas's_atoms_at_its_end_e": 0.12, "barrier_eV": {"r²SCAN+rVV10": 0.82, "rev-vdW-DF2": 0.76, "optB88-vdW": 0.8, "HSE06-D3(BJ)": 0.88, "ωB97M-V": 1.03, "spread": "0.27 eV (33%)"}, "top_eV": {"r²SCAN+rVV10": 0.61, "rev-vdW-DF2": 0.61, "optB88-vdW": 0.69, "HSE06-D3(BJ)": 0.69, "ωB97M-V": 0.82, "spread": "0.21 eV (34%)"}, "reaction_energy_eV": {"r²SCAN+rVV10": 0.09, "rev-vdW-DF2": 0.19, "optB88-vdW": 0.26, "HSE06-D3(BJ)": -0.01, "ωB97M-V": 0.05, "spread": "0.27 eV"}, "vibrations": "calculated", "log10_prefactor_per_second_at_250_C": 13.1, "notes_on_the_results": {"doubts": ["By r²SCAN+rVV10 at 250 °C its product mostly falls back, so its rate rests on the assumed further step, and would be higher if that is quicker."]}}, "log10_rate_of_the_fastest_reaction_per_site_per_second": {"r²SCAN+rVV10": [-12.6, -12.0, -11.6], "rev-vdW-DF2": [-13.8, -13.0, -12.5], "optB88-vdW": [-14.6, -13.7, -13.0], "HSE06-D3(BJ)": [-11.5, -11.1, -10.9], "ωB97M-V": [-12.2, -11.7, -11.4], "spread": [3.1, 2.6, 2.1]}, "other_reactions": [{"equation": "Ru(EtCp)* + H₂ → RuH* + EtCpH", "r²SCAN+rVV10": {"top_eV": 1.1, "reaction_energy_with_the_by_product_in_the_gas_eV": 3.97, "the_same_with_the_product_settled_to_a_lower_form_which_the_rates_do_not_use_eV": 3.34}, "notes_on_the_results": {"doubts": ["At 250 °C its product mostly falls back.", "A path with a saddle 0.95 eV lower was passed over, for its poorer product or its other stages."]}}], "notes_on_the_results": {"doubts": ["The bound molecule has a bond far longer than in the gas (H–H, by 20%), so it's only loosely called whole.", "D3's coefficients for Ru switch near these structures, by a step of about 0.12 eV for each such atom, so HSE06-D3(BJ)'s values are less sure."]}}}, "comparison": {"about": "These are calculated steps on ideal slabs, and no forecast of whether or where a film grows, even where the methods agree. A rule that we built on such steps called 22 of 50 published cases of selective deposition rightly (44%), where always saying “no selectivity” gets 25. What follows comes from the same states as the rates above. The precursor's uptake is how often an empty site gains it for at least a second. Where the bound molecule stays that long, every collision is assumed to count, less any that a calculated saddle before that state turns back. Otherwise it's the collisions times the chance of its likeliest reaction that leaves its central atom there. It has a range where a product can fall back or carry that atom off, or where the whole molecule, if it ignored its neighbours, would fill most sites but leaves within a second, as the further step that uses that state up takes a second or no time. Where r²SCAN+rVV10 has a by-product leave within that second, its calculated exit is the further step, and gives no range.", "log10_of_the_precursor's_uptake_on_Ru(0001)_over_that_on_Al₂O₃": {"r²SCAN+rVV10": [17.6, 15.4, 13.9], "rev-vdW-DF2": [18.5, 16.1, 14.5], "optB88-vdW": ["0.0 to 14.1", 12.2, 11.2], "spread": [18.5, 3.9, 3.3]}, "at_250_C": "By r²SCAN+rVV10, on Ru(0001) the precursor binds by 3.2 eV and stays, and is assumed to be taken up at every collision, which is an upper limit, as any barrier on its way in is left out. On Ru(0001) its bound state already has a bond far longer than in the gas, and so is partly reacted. On Al₂O₃ the precursor is taken up by reacting (O–H* + Ru(EtCp)₂ → O–Ru(EtCp)* + EtCpH), at under 10^-10 s⁻¹. Its calculated uptake is at least tenfold faster on Ru(0001) by all 3 methods."}}